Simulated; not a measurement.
{"formula": "K2Li14Zr3O14", "space_group": "Immm", "property": "elastic stiffness", "method": {"name": "r²SCAN, from the stresses under strains of about 1% with the atoms relaxed, at 0 K", "program": "dft", "known_error": "In our tests of r²SCAN on semiconductors and insulators without moments, the bulk modulus was typically 6% from the measured one (167 crystals), and the shear modulus 4%, mostly too high (57)."}, "notes": ["The constants are the independent ones, in Voigt's notation, with x along a and y in the plane of a and b.", "The first three moduli are a polycrystal's, as Hill's means of Reuss's and Voigt's bounds, and they give the sound speeds and the Debye temperature. The hydrostatic bulk modulus is a single crystal's, in the limit of zero pressure. The minimum conductivity is Cahill's estimate of what vibrations alone would carry in the same solid fully disordered, at high temperature, and isn't the crystal's.", "An elastically stable crystal can still have unstable vibrations.", "The remaining notes are on the crystal's structure and ground state.", "The gap in r²SCAN is typically 20 to 30% too narrow, by our tests."], "structure": {"cell": {"a": 7.25, "b": 7.773, "c": 12.468}, "sites": [["K", "4e", 0.2623, 0, 0], ["Li", "4g", 0, 0.3458, 0], ["Li", "8l", 0, 0.3581, 0.2706], ["Li", "16o", 0.2274, 0.3411, 0.1354], ["Zr", "2c", 0.5, 0.5, 0], ["Zr", "4i", 0, 0, 0.2277], ["O", "4f", 0.2121, 0.5, 0], ["O", "8l", 0, 0.1799, 0.3721], ["O", "8l", 0, 0.2093, 0.129], ["O", "8m", 0.2863, 0, 0.2453]], "relaxed_in": "r²SCAN", "starting_structure": "a measured one from the Crystallography Open Database"}, "values": {"bulk_modulus_GPa": 89.4, "shear_modulus_GPa": 53.6, "young_modulus_GPa": 134, "poisson_ratio": 0.25, "elastically_stable": true, "elastic_constants_GPa": {"C11": 202, "C12": 55.5, "C13": 61.4, "C22": 144, "C23": 39.3, "C33": 161, "C44": 48.5, "C55": 68.5, "C66": 39.6}, "density_g_per_cm3": 3.18, "hydrostatic_bulk_modulus_GPa": 87.9, "bulk_modulus_bounds_GPa": [87.9, 91.0], "shear_modulus_bounds_GPa": [52.4, 54.7], "universal_anisotropy_index": 0.25, "bulk_over_shear_modulus": 1.67, "young_moduli_along_x_y_z_GPa": [166, 125, 139], "linear_compressibilities_along_x_y_z_per_TPa": [2.35, 4.94, 4.1], "longitudinal_sound_speed_km_per_s": 7.11, "transverse_sound_speed_km_per_s": 4.1, "mean_sound_speed_km_per_s": 4.56, "debye_temperature_K": 617, "minimum_lattice_thermal_conductivity_W_per_m_K": 1.8}, "ground_state": {"method": "r²SCAN", "program": "dft", "energy_above_hull_meV_per_atom": 0, "magnetic_order": "none"}, "run_times": {"this_property": ["r²SCAN relaxation in a fixed cell for the elastic constants, 7 runs (33 atoms, 72 k-points): from 15 s (3 steps) to 28 s (6 steps) on 16 vCPUs (AMD EPYC), summing to 2.6 min."]}}